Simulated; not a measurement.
{"material": "amorphous Si₅₉Sr₂₄La₁₇ oxynitride with 34% N", "nominal_atomic_percent": {"La": 6.99, "N": 20.02, "O": 38.86, "Si": 24.26, "Sr": 9.87}, "how_its_cells_were_made": "The learned potential PET-MAD-S 1.6 cooled 6 melts of about 100 atoms (starting temperature 4000 to 4300 K) at 88 to 94 K/ps, with its pressure corrected to DFT's, to 45% of their starting temperature, and then to 300 K in a few ps. VASP, in r²SCAN+rVV10 without spin, then relaxed each glass's atoms and volume at 0 K. Springs kept the hot anions from pairing. So fast a quench leaves more disorder than a real glass has, and the composition may really crystallise or unmix.", "cell": "Number 2 of 6. One cell's values scatter about the glass's.", "atoms_in_the_cell": {"La": 7, "N": 19, "O": 38, "Si": 23, "Sr": 10}, "structure": {"method": "A learned potential's quench, last relaxed in r²SCAN+rVV10 by our DFT code.", "cubic_cell_side_angstrom": 11.166, "positions_angstrom": {"La": [[4.98, 3.42, 5.38], [4.5, 6.7, 6.65], [6.46, 1.06, 10.58], [10.98, 9.73, 0.88], [10.22, 5.15, 3.45], [3.58, 9.47, 0.82], [9.92, 2.42, 9.45]], "N": [[3.67, 4.91, 3.71], [3.49, 0.27, 9.02], [9.61, 9.04, 8.77], [10.22, 7.91, 2.53], [3.06, 1.89, 6.59], [3.59, 7.3, 2.21], [1.84, 9.53, 8.62], [4.16, 11.03, 4.68], [6.87, 10.08, 8.55], [5.53, 5.22, 1.6], [8.33, 2.52, 0.18], [4.21, 9.42, 6.89], [9.12, 6.01, 8.97], [7.62, 8.18, 1.63], [1.39, 11.09, 5.29], [1.67, 9.29, 2.82], [0.27, 7.04, 8.95], [1.09, 1.24, 8.68], [9.21, 0.99, 5.24]], "O": [[1.67, 10.81, 11.09], [8.78, 3.79, 4.68], [1.84, 8.0, 10.91], [8.7, 9.88, 3.93], [6.25, 7.34, 8.0], [1.04, 4.03, 4.08], [1.44, 6.59, 3.87], [10.31, 3.13, 2.09], [4.88, 4.64, 10.16], [10.88, 11.05, 3.16], [8.7, 1.03, 2.45], [4.82, 4.52, 7.56], [6.04, 5.51, 5.33], [9.44, 2.92, 7.11], [10.65, 1.06, 0.54], [5.22, 2.61, 0.66], [3.17, 4.54, 1.03], [2.35, 5.31, 6.02], [5.93, 2.49, 8.9], [8.28, 10.17, 10.89], [4.5, 8.99, 9.45], [5.59, 1.83, 3.46], [8.83, 7.25, 4.73], [7.0, 2.34, 6.01], [3.11, 8.26, 4.81], [5.87, 10.15, 0.68], [3.02, 1.87, 3.98], [0.27, 4.28, 8.85], [5.69, 8.79, 4.83], [2.77, 7.01, 8.47], [9.75, 7.63, 11.13], [8.75, 5.73, 1.66], [10.93, 9.04, 4.89], [10.67, 5.61, 6.68], [8.99, 0.47, 8.77], [3.25, 3.01, 9.05], [3.68, 0.42, 1.91], [6.69, 8.09, 10.38]], "Si": [[0.82, 10.12, 4.06], [4.28, 0.93, 3.3], [3.97, 5.63, 2.24], [8.6, 2.51, 5.76], [9.83, 7.53, 9.46], [9.59, 8.47, 3.99], [10.65, 5.61, 8.31], [6.07, 8.64, 8.93], [9.32, 0.25, 3.76], [8.44, 10.15, 9.17], [2.76, 1.64, 8.22], [9.04, 7.34, 1.47], [1.7, 7.94, 9.31], [4.81, 3.6, 8.85], [2.8, 0.81, 5.31], [9.5, 1.96, 1.26], [7.11, 9.16, 0.43], [2.2, 5.14, 4.41], [4.28, 9.43, 5.24], [3.59, 9.85, 8.33], [2.43, 7.85, 3.31], [1.8, 11.07, 9.51], [4.75, 4.12, 0.58]], "Sr": [[1.45, 2.11, 2.11], [6.42, 7.05, 3.45], [8.07, 5.79, 6.6], [1.08, 7.45, 6.38], [2.22, 5.18, 9.99], [10.73, 10.83, 7.07], [7.27, 5.7, 10.69], [6.74, 10.98, 6.1], [7.17, 3.29, 2.47], [0.69, 3.35, 6.47]]}}, "density": {"method": "The volume that VASP's r²SCAN+rVV10 gave after the learned potential's quench.", "known_error": "It was 4% from the measured density (root mean square) in 45 oxide glasses and dense films.", "g_per_cm3": 4.02}, "thermal_conductivity": {"method": "Calculated by the harmonic theory of Allen and Feldman, in r²SCAN+rVV10 without spin, by our plane-wave PAW DFT code. That relaxed the cell's atoms again at its volume, to 0.003 eV/Å, and found its force constants by perturbation theory, at 500 eV and Γ. They were interpolated to 4×4×4 wavevectors, with the long-ranged forces of the Born charges. A mode's diffusivity sums its couplings to the others by the heat flux, and we gave that sum's delta function a Gaussian's standard deviation of 1.3 meV, which is four spacings of the lower half of the modes. The modes have Bose–Einstein statistics, and the structure is frozen at every temperature. Anharmonicity, the long free paths of sound waves, any electrons' heat and a film's interfaces are left out.", "known_error": "It usually reads low, and it failed its check on films. For about 55 bulk oxide glasses at room temperature, it gave a median 0.8 of the measured value, and 0.65 to 1.1 for eight in ten. About a quarter of those were measured as diffusivities, which we multiplied by our own heat capacities. For 19 oxide and nitride films the median was 0.8 too, but that range was 0.5 to 1.6, and it predicted the changes between one laboratory's films no better than assuming none. In–Zn and In–Ga–Zn oxides read 0.45 to 0.75, and no oxide of Hf or Zr could be checked. Other temperatures are nearly unchecked, and the cold values can be much lower still, as Si₃N₄'s was at 100 K.", "at_300_k_w_per_m_k": 0.632, "along_x_y_and_z_at_300_k_w_per_m_k": [0.588, 0.641, 0.667], "by_temperature_w_per_m_k": {"100 K": 0.359, "150 K": 0.467, "200 K": 0.541, "250 K": 0.593, "300 K": 0.632, "400 K": 0.684, "500 K": 0.715, "600 K": 0.735}}, "dielectric_response": {"method": "Perturbation theory in r²SCAN+rVV10 by our DFT code, on a shifted 2×2×2 mesh, with the ions' part from the harmonic modes at Γ. One soft mode can dominate that part in a cell.", "known_error": "These weren't themselves checked against measurements. In 356 oxide cells both constants were a median 2% above those of a method in VASP, whose static constant erred by about 25% against measured oxides. That one was 1.6 to 1.8 times too high for five of nine films with much La or Zr, and only 0.4 to 0.6 of the four highest measured constants, those of Nb₂O₅, SrTa₂O₆, LaLuO₃ and a bismuth borate.", "electronic_dielectric_constant": 3.37, "static_dielectric_constant": 15.9, "mean_born_charges_e": {"La": 4.01, "N": -2.31, "O": -2.06, "Si": 3.0, "Sr": 2.51}}, "run_times": ["r²SCAN+rVV10 relaxation, perturbation theory with a field and Allen–Feldman sums in our DFT code (97 atoms): 538 s on 16 vCPUs (AMD EPYC)."]}